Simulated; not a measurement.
{"title": "Si (adatom) + Al (top layer) → Si (top layer) + Al (adatom), on AlN(11-20), with its path", "sort": "an adatom's exchange into the top layer", "process": "epitaxy on AlN from the vapour, or its doping, pretreatment or contamination", "equation": "Si (adatom) + Al (top layer) → Si (top layer) + Al (adatom)", "surface": "AlN(11-20): the unreconstructed a-plane. It is clean. Before the step it holds one adatom, in the lowest place that was found outside the top layer. The displaced atom ends wherever the lowest path that was found leaves it, which needn't be its own lowest place.", "series": [{"series": "an adatom's exchange into the top layer, as the crystal changes (dopant: Si; its sublattice: cation sites; face: (11-20); cover: none)", "what_changes": "the crystal", "here": "AlN"}, {"series": "an adatom's exchange into the top layer, as the face changes (dopant: Si; its sublattice: cation sites; crystal: AlN; cover: none)", "what_changes": "the face", "here": "(11-20)"}, {"series": "an adatom's exchange into the top layer, as the dopant changes (its sublattice: cation sites; crystal: AlN; face: (11-20); cover: none)", "what_changes": "the dopant", "here": "Si"}], "method": {"slab": "The slab has 5 atomic layers, and was built at the bulk's r²SCAN+rVV10 lattice constants. Its lowest layer is held, as is the underside's ending of H. The top's reconstruction and cover were chosen, and weren't tested against others. For this record DFT relaxed all but the 32 held atoms of the slab's 97 (Al₄₀SiN₄₀H₁₆), in a periodic cell of 10.75 by 9.95 Å at 90° (1.07 nm²) that is 22.5 Å high.", "dft": "Plane-wave PAW DFT in our DFT code, with a cutoff of 510 eV (around which the plane waves fade out), a 2×2 mesh of k-points shifted from Γ by 0.5 and 0.5 of a step, Gaussian smearing of 0.02 eV and a dipole correction. Structures were converged on r²SCAN+rVV10's own forces, to 0.03 eV/Å unless a doubt says otherwise, by our optimiser, in which a learned potential only chooses the next point. Each energy is then a single point with a search for lower electronic states, magnetic ones included. The values in HSE06-D3(BJ), rev-vdW-DF2 and RPBE are such single points on r²SCAN+rVV10's structures, and not those methods' own minima or saddles. RPBE has no dispersion term, so can put a state that dispersion binds, as it does a large adsorbed molecule, far too high.", "search": "Paths were searched with the potential PET-MAD (PET-MAD-S 1.6, learned from r²SCAN without spin), with D3(BJ) added. It relaxed 32 chains of images to 8 given ends, and found 30 paths, repeats included. DFT's path ran on past the finished exchange, to an end that was little or no lower, and that tail is left out. 2 of the lowest paths were then tried in DFT. The record gives one that runs downhill from the gas if there is one, and otherwise the lowest, preferring those without side reactions. Each saddle has a negative curvature in DFT, and was followed down on both sides. A lower path, or another reaction altogether, may exist.", "zero_point_terms": "They are harmonic, from the vibrations of 7 atoms at and around the reacting bonds, with all the others held. Each is for r²SCAN+rVV10's own states, and needn't suit a method whose value is between others.", "warnings": "The optimiser's points go through the program's interface for dynamics, which can warn of a trajectory's energy whenever the search jumps to an unrelated structure. A real change of electronic state at a given structure shows against its single point, and is then listed as a doubt."}, "known_errors": ["This sort of step hasn't been checked against measurements. Where 17 of our saddles' energies from the gas were set against experiments, mostly for small molecules on silicon and metals, r²SCAN+rVV10 was off by 0.38 eV on average (70% of their mean size), and too low in 16. On the same structures the error was 0.30 eV (55%) in rev-vdW-DF2, 0.28 eV (51%) in RPBE.", "In 94 random steps of this kind, a second search with two to four times the tries found a path more than 0.1 eV lower, or one with no barrier, in 6, where barriers averaged 1.0 eV. Six slower ones hadn't ended, and neither search can find a mechanism that wasn't among its routes.", "On our structures, mostly of non-metals, VASP's single points repeated 133 of r²SCAN+rVV10's barriers to 0.008 eV on average (1% of their mean size), and 159 reaction energies to 0.012 eV (1%). A finer k-mesh moved such values by under 0.01 eV on average (under 1%), and by 0.17 eV at most.", "Energies are electronic ones, extrapolated to no smearing, with no zero-point, thermal or entropy terms and no spin–orbit coupling. They hold for this slab and coverage, and the slab's size wasn't varied for this case."], "doubts": ["Some of these results are doubtful; see the notes after them."], "reacting_bonds": {"site_and_mechanism": "the Si adatom takes a top Al atom's place, and pushes it out onto the surface"}, "outcome": "5 saddles were found on the path.", "values": [{"quantity": "barrier", "definition": "The energy of saddle 4 less that of the surface before the step. It's the path's largest rise from a minimum to a later saddle.", "eV": {"r²SCAN+rVV10": 1.58, "HSE06-D3(BJ)": 1.7, "rev-vdW-DF2": 1.63, "RPBE": 1.58}, "agreement": "The slab's 3 methods with dispersion span 0.12 eV, or 8% of r²SCAN+rVV10's value.", "zero_point_term_to_add_eV": {"r²SCAN+rVV10": -0.04}}, {"quantity": "reverse barrier", "definition": "The energy of saddle 4 less that of the path's end. It's the largest such rise on the way back from the path's end.", "eV": {"r²SCAN+rVV10": 1.96, "HSE06-D3(BJ)": 2.16, "rev-vdW-DF2": 2.01, "RPBE": 1.94}, "agreement": "The slab's 3 methods with dispersion span 0.20 eV, or 10% of r²SCAN+rVV10's value.", "zero_point_term_to_add_eV": {"r²SCAN+rVV10": -0.05}}, {"quantity": "reaction energy", "definition": "The energy of the path's end less that of the surface before the step. It's negative where the step releases energy. The product is the minimum in which this path ends, and may not be the lowest.", "eV": {"r²SCAN+rVV10": -0.38, "HSE06-D3(BJ)": -0.46, "rev-vdW-DF2": -0.38, "RPBE": -0.36}, "agreement": "The slab's 3 methods with dispersion agree on the sign, and span 0.08 eV, or 21% of r²SCAN+rVV10's value. RPBE, without dispersion, has the same sign as r²SCAN+rVV10.", "zero_point_term_to_add_eV": {"r²SCAN+rVV10": 0.01}}], "rate_constants": {"about": "log₁₀ of rates in s⁻¹ over one saddle at one site, by harmonic transition-state theory. Each takes its method's energies, and r²SCAN+rVV10's quantum vibrations of the atoms that the zero-point terms cover, with those under 50 cm⁻¹ raised to that. The spread is that of the methods with dispersion. It isn't the whole error, since tunnelling, other paths, anharmonic motion and the other atoms' entropy are left out. None is given where a barrier is too low for the theory, or from a molecule that the method binds by under 3kT. They haven't been checked against measurements, and aren't rates of growth or etching.", "tables": [{"of": "From the surface before the step over saddle 4.", "rates": [{"celsius": 1100, "log10_per_second": {"r²SCAN+rVV10": 7.5, "HSE06-D3(BJ)": 7.1, "rev-vdW-DF2": 7.3, "RPBE": 7.5}, "spread_in_decades": 0.4}, {"celsius": 1350, "log10_per_second": {"r²SCAN+rVV10": 8.4, "HSE06-D3(BJ)": 8.1, "rev-vdW-DF2": 8.3, "RPBE": 8.4}, "spread_in_decades": 0.3}, {"celsius": 1600, "log10_per_second": {"r²SCAN+rVV10": 9.1, "HSE06-D3(BJ)": 8.8, "rev-vdW-DF2": 8.9, "RPBE": 9.1}, "spread_in_decades": 0.3}]}, {"of": "Backwards from the path's end over saddle 4.", "rates": [{"celsius": 1100, "log10_per_second": {"r²SCAN+rVV10": 6.2, "HSE06-D3(BJ)": 5.5, "rev-vdW-DF2": 6.0, "RPBE": 6.3}, "spread_in_decades": 0.7}, {"celsius": 1350, "log10_per_second": {"r²SCAN+rVV10": 7.3, "HSE06-D3(BJ)": 6.7, "rev-vdW-DF2": 7.1, "RPBE": 7.4}, "spread_in_decades": 0.6}, {"celsius": 1600, "log10_per_second": {"r²SCAN+rVV10": 8.1, "HSE06-D3(BJ)": 7.6, "rev-vdW-DF2": 8.0, "RPBE": 8.2}, "spread_in_decades": 0.5}]}]}, "notes": ["HSE06-D3(BJ)'s values are less sure, since the program warned of saddle 1 (dispersion reference change).", "rev-vdW-DF2's values are less sure, since the program warned of saddle 4 (unconfirmed state).", "RPBE's values are less sure, since the program warned of saddle 4 (unconfirmed state)."], "states": {"about": "All of these are r²SCAN+rVV10's, unless a key names another method. An atom's number is its place in the cell, and a bonded neighbour is any atom within about 1.3 times the sum of the covalent radii, which at a saddle can be a mere contact. Energies count from the surface before the step, with any arriving gas far away. An imaginary wavenumber is from DFT's curvature along a direction that the optimiser's model gave, so its size is a lower limit. Atoms' moments are Hirshfeld's. A slab's gap and edges are those of the whole thin slab at its k-points, surface states and underside included, so they aren't the material's own. Those points omit Γ, so they can overstate even the slab's gap, and serve only to compare states. The dipole is the whole cell's, and is positive where its positive end is on top.", "in_order": [{"state": "the surface before the step", "is": "a minimum", "energy_eV": 0.0, "bonded_neighbours_Å": {"Si97": "N4 1.86, Al10 2.59, Al6 2.62", "Al6": "N8 1.82, N3 1.84, N20 1.93, Si97 2.62"}, "bader_charges_e": {"Si97": 0.03, "Al6": 2.39}, "gap_eV": {"r²SCAN+rVV10": 1.44, "HSE06-D3(BJ)": 2.1}, "band_edges_from_the_vacuum_eV": {"r²SCAN+rVV10": {"highest_filled": -4.76, "lowest_empty": -3.32}, "HSE06-D3(BJ)": {"highest_filled": -5.06, "lowest_empty": -2.97}}, "dipole_e_Å": 0.79}, {"state": "the path's start", "is": "a minimum", "energy_eV": 0.0}, {"state": "saddle 1", "is": "a saddle", "energy_eV": 0.32, "imaginary_wavenumber_per_cm": 176, "bonded_neighbours_Å": {"Si97": "N8 2.25, Al6 2.45, Al10 2.58, Al22 2.94", "Al6": "N3 1.81, N8 1.87, N20 1.90, Si97 2.45"}, "bader_charges_e": {"Si97": -0.14, "Al6": 2.4}, "gap_eV": {"r²SCAN+rVV10": 1.99, "HSE06-D3(BJ)": 2.65}, "dipole_e_Å": 0.78, "other_bonds_since_the_reactants": "N8–Si97 formed, and N4–Si97 parted"}, {"state": "intermediate 1", "is": "a minimum", "energy_eV": 0.09, "other_bonds_since_the_reactants": "N8–Si97 formed, and N4–Si97 parted"}, {"state": "saddle 2", "is": "a saddle", "energy_eV": 0.92, "imaginary_wavenumber_per_cm": 121, "bonded_neighbours_Å": {"Si97": "N8 1.81, Al6 2.38", "Al6": "N3 1.83, N20 1.88, N8 1.98, Si97 2.38"}, "bader_charges_e": {"Si97": 0.24, "Al6": 2.31}, "gap_eV": {"r²SCAN+rVV10": 1.19, "HSE06-D3(BJ)": 1.67}, "dipole_e_Å": 0.54, "other_bonds_since_the_reactants": "N8–Si97 formed, and N4–Si97 and Al10–Si97 parted"}, {"state": "intermediate 2", "is": "a minimum", "energy_eV": 0.71, "other_bonds_since_the_reactants": "N3–Si97 and Al9–Si97 formed, and N4–Si97 and Al10–Si97 parted"}, {"state": "saddle 3", "is": "a saddle", "energy_eV": 1.05, "imaginary_wavenumber_per_cm": 161, "bonded_neighbours_Å": {"Si97": "N8 1.76, Al6 2.36, Al9 2.45", "Al6": "N3 1.83, N20 1.85, N8 2.43, N16 2.50, Si97 2.36"}, "bader_charges_e": {"Si97": 0.18, "Al6": 2.25}, "gap_eV": {"r²SCAN+rVV10": 1.56, "HSE06-D3(BJ)": 2.17}, "dipole_e_Å": 0.63, "other_bonds_since_the_reactants": "Al6–N16, N8–Si97 and Al9–Si97 formed, and N4–Si97, Al6–N8 and Al10–Si97 parted"}, {"state": "intermediate 3", "is": "a minimum", "energy_eV": 0.92, "other_bonds_since_the_reactants": "Al6–N16, N8–Si97 and Al9–Si97 formed, and N4–Si97, Al6–N8 and Al10–Si97 parted"}, {"state": "saddle 4", "is": "a saddle", "energy_eV": 1.58, "imaginary_wavenumber_per_cm": 177, "bonded_neighbours_Å": {"Si97": "N8 1.76, N3 1.77, Al6 2.54, Al9 2.64", "Al6": "N20 2.04, N4 2.15, Si97 2.54"}, "bader_charges_e": {"Si97": 1.14, "Al6": 1.62}, "moments_muB": {"cell": 0.0, "Si97": -0.36, "Al2": 0.22, "Al6": 0.19}, "gap_eV": {"r²SCAN+rVV10": 1.08, "HSE06-D3(BJ)": 1.42}, "dipole_e_Å": 0.57, "other_bonds_since_the_reactants": "N3–Si97, N4–Al6 and N8–Si97 formed, and N3–Al6, N4–Si97, Al6–N8 and Al10–Si97 parted"}, {"state": "intermediate 4", "is": "a minimum", "energy_eV": -0.26, "bonded_neighbours_Å": {"Si97": "N8 1.73, N3 1.76, N20 1.86, Al6 2.56", "Al6": "N4 2.04, Si97 2.56"}, "bader_charges_e": {"Si97": 1.84, "Al6": 0.81}, "gap_eV": {"r²SCAN+rVV10": 1.82, "HSE06-D3(BJ)": 2.33}, "dipole_e_Å": 0.67, "other_bonds_since_the_reactants": "N3–Si97, N4–Al6, N8–Si97 and N20–Si97 formed, and N3–Al6, N4–Si97, Al6–N8, Al6–N20 and Al10–Si97 parted"}, {"state": "saddle 5", "is": "a saddle", "energy_eV": 0.23, "imaginary_wavenumber_per_cm": 230, "bonded_neighbours_Å": {"Si97": "N8 1.74, N3 1.78, N20 1.88, Al6 2.62", "Al6": "N4 2.01, Si97 2.62"}, "bader_charges_e": {"Si97": 1.79, "Al6": 0.87}, "moments_muB": {"cell": 0.0, "Al2": -0.11, "Al10": 0.11}, "gap_eV": {"r²SCAN+rVV10": 1.2, "HSE06-D3(BJ)": 1.51}, "dipole_e_Å": 0.44, "other_bonds_since_the_reactants": "N3–Si97, N4–Al6, N8–Si97 and N20–Si97 formed, and N3–Al6, N4–Si97, Al6–N8, Al6–N20 and Al10–Si97 parted"}, {"state": "the path's end", "is": "a minimum", "energy_eV": -0.38, "bonded_neighbours_Å": {"Si97": "N8 1.73, N3 1.76, N20 1.86, Al6 2.55", "Al6": "N4 2.01, Si97 2.55, Al10 2.67"}, "bader_charges_e": {"Si97": 1.84, "Al6": 0.74}, "gap_eV": {"r²SCAN+rVV10": 1.97, "HSE06-D3(BJ)": 2.48}, "dipole_e_Å": 0.73, "other_bonds_since_the_reactants": "N3–Si97, N4–Al6, Al6–Al10, N8–Si97 and N20–Si97 formed, and N3–Al6, N4–Si97, Al6–N8, Al6–N20 and Al10–Si97 parted"}]}, "structures": {"about": "Positions in Å of the reacting groups and the atoms that hold them, with the vacuum along +z. The slab is periodic in its plane, so two bonded atoms may be printed a cell apart. The minima and saddles are r²SCAN+rVV10's.", "the path's start": "N3 11.58 1.89 13.50; N4 6.35 1.92 13.55; Al6 9.87 2.55 13.50; N8 9.85 4.37 13.44; Al9 11.48 5.07 13.32; Al10 6.24 5.02 13.57; N16 9.84 -0.63 13.47; N20 8.96 1.89 11.93; Al22 7.23 2.51 11.85; Si97 7.50 2.99 14.56", "saddle 1": "N3 11.63 1.88 13.50; N4 6.39 1.96 13.50; Al6 9.91 2.44 13.47; N8 9.71 4.31 13.48; Al9 11.39 5.03 13.33; Al10 6.25 5.05 13.53; N16 9.85 -0.60 13.47; N20 8.97 1.88 11.92; Al22 7.21 2.50 11.88; Si97 7.95 3.41 14.57", "saddle 2": "N3 11.63 1.87 13.47; N4 6.24 1.88 13.47; Al6 9.87 2.38 13.52; N8 9.90 4.35 13.44; Al9 11.57 5.12 13.36; Al10 6.09 5.08 13.32; N16 9.86 -0.59 13.47; N20 8.94 1.90 11.97; Al22 7.17 2.48 12.00; Si97 9.73 4.05 15.21", "saddle 3": "N3 11.65 1.81 13.47; N4 6.26 1.87 13.48; Al6 9.83 2.00 13.56; N8 9.88 4.43 13.49; Al9 11.61 5.15 13.48; Al10 6.11 5.08 13.33; N16 9.86 -0.49 13.46; N20 8.93 1.87 11.95; Al22 7.17 2.50 12.00; Si97 10.34 3.76 15.05", "saddle 4": "N3 11.66 1.97 13.55; N4 6.42 1.89 13.45; Al6 8.48 1.56 13.96; N8 9.97 4.35 13.48; Al9 11.59 5.16 13.39; Al10 6.15 5.10 13.32; N16 9.81 -0.55 13.43; N20 8.84 1.81 11.97; Al22 7.16 2.53 11.84; Si97 10.52 2.99 14.44", "saddle 5": "N3 11.45 1.92 13.43; N4 6.37 1.87 13.52; Al6 7.67 2.15 15.03; N8 9.88 4.27 13.38; Al9 11.48 5.03 13.30; Al10 6.16 5.08 13.38; N16 9.82 -0.64 13.47; N20 8.99 1.92 11.94; Al22 7.22 2.50 11.93; Si97 9.78 2.53 13.53", "the path's end": "N3 11.46 1.92 13.44; N4 6.35 1.88 13.53; Al6 7.59 2.97 14.67; N8 9.92 4.27 13.34; Al9 11.52 5.05 13.29; Al10 6.26 5.03 13.61; N16 9.82 -0.65 13.48; N20 8.99 1.92 11.96; Al22 7.21 2.50 11.90; Si97 9.82 2.55 13.50"}, "notes_on_the_results": {"doubts": ["The single point of saddle 2, whose energy is the one used, lies 0.14 eV below the run that made its structure, so the two are probably in different electronic states.", "The single point of saddle 4, whose energy is the one used, lies 0.25 eV below the run that made its structure, so the two are probably in different electronic states.", "The single point of saddle 5, whose energy is the one used, lies 0.14 eV below the run that made its structure, so the two are probably in different electronic states."]}, "run_times": ["relaxations with the learned potential PET-MAD and D3(BJ), 5 runs (97 atoms): 54 to 81 s each on 8 vCPUs (AMD EPYC, Intel Xeon).", "r²SCAN+rVV10 relaxation in our DFT code, with the learned potential PET-MAD choosing the steps, 7 runs (97 atoms): 36 to 125 s each on 16 vCPUs (AMD EPYC, Intel Xeon).", "r²SCAN+rVV10 single point in our DFT code, with a search for lower electronic states, 23 runs (97 atoms): 67 to 365 s each on 16 vCPUs (AMD EPYC, AMD EPYC 9755, Intel Xeon).", "search for the step's paths with the learned potential PET-MAD and D3(BJ) (97 atoms): 2,796 s on 16 vCPUs (Intel Xeon).", "r²SCAN+rVV10 search for saddles and their ends in our DFT code, with the learned potential PET-MAD choosing the steps, 2 runs (97 atoms): 8,781 to 8,921 s each on 16 vCPUs (AMD EPYC, Intel Xeon).", "rev-vdW-DF2 single point in our DFT code, with a search for lower electronic states (97 atoms): 115 s on 16 vCPUs (Intel Xeon).", "RPBE single point in our DFT code, with a search for lower electronic states (97 atoms): 98 s on 16 vCPUs (Intel Xeon).", "HSE06-D3(BJ) single point in our DFT code, with a search for lower electronic states (97 atoms): 479 s on 16 vCPUs (Intel Xeon).", "rev-vdW-DF2 single points on 7 structures in our DFT code, with a search for lower electronic states (97 atoms): 724 s on 16 vCPUs (Intel Xeon).", "RPBE single points on 7 structures in our DFT code, with a search for lower electronic states (97 atoms): 597 s on 16 vCPUs (Intel Xeon).", "HSE06-D3(BJ) single points on 7 structures in our DFT code, with a search for lower electronic states (97 atoms): 5,840 s on 16 vCPUs (Intel Xeon).", "r²SCAN+rVV10 force constants by finite differences in our DFT code, 8 runs (97 atoms): 217 to 640 s each on 16 vCPUs (AMD EPYC, Intel Xeon)."]}